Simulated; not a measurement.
{"formula": "Rb2PbCl6", "space_group": "Fm-3m", "property": "Seebeck coefficient against doping and temperature", "of": {"carriers": "holes"}, "method": {"name": "Boltzmann equation at a constant relaxation time, on r²SCAN's bands with spin–orbit coupling and without rVV10", "program": "The DFT code and BoltzTraP2 26.3.1", "known_error": "In our only tests with gaps over 1 eV in r²SCAN, on three oxides and TiCoSb, whose gaps reach 2.2 eV, it fell short of all 14 measured coefficients, typically by a third."}, "notes": ["BoltzTraP2 interpolated the bands from 55 k-points that symmetry leaves distinct, and misses further points near the edges by about 1 meV.", "Each mass is that of one parabolic band with as many holes and the same conductivity or Seebeck coefficient.", "While one sign of carrier conducts, the coefficient depends on how the relaxation time changes with energy, and not on its length. The second set of values has scattering in proportion to the density of states, which in doped crystals missed measurements by more, nearly always falling short, and sometimes had the wrong sign.", "Doping only moves the Fermi level in the static crystal's bands, which is crude at 10²¹ per cm³. Phonon drag and polarons are left out, and whether the crystal can be so doped or so heated isn't calculated.", "The remaining notes are on the crystal's structure and ground state.", "The gap of a halide in r²SCAN+rVV10 is typically 25 to 35% too narrow, by our tests."], "caution": "Some of these results are doubtful; see the notes after them.", "structure": {"cell": {"a": 10.131}, "sites": [["Rb", "8c", 0.25, 0.25, 0.25], ["Pb", "4a", 0, 0, 0], ["Cl", "24e", 0.2499, 0, 0]], "relaxed_in": "r²SCAN+rVV10", "starting_structure": "a measured one from the Crystallography Open Database"}, "values": {"net_doping_per_cm3": [1e+18, 1e+19, 1e+20, 1e+21], "seebeck_coefficient_microvolt_per_K": {"300 K": [722, 524, 327, 141], "600 K": [790, 592, 394, 197], "900 K": [823, 630, 432, 235]}, "seebeck_coefficient_with_scattering_by_density_of_states_microvolt_per_K": {"300 K": [646, 448, 259, 105], "600 K": [745, 547, 350, 160], "900 K": [575, 591, 395, 200]}, "conductivity_over_relaxation_time_1e18_per_ohm_m_s": {"300 K": [0.013, 0.13, 1.3, 12], "600 K": [0.01, 0.1, 1.0, 9.5], "900 K": [0.0081, 0.081, 0.81, 7.6]}, "undoped_seebeck_coefficient_microvolt_per_K": {"900 K": -606}, "undoped_seebeck_coefficient_with_scattering_by_density_of_states_microvolt_per_K": {"900 K": -799}, "undoped_conductivity_over_relaxation_time_1e18_per_ohm_m_s": {"900 K": 0.0013}, "undoped_carriers_of_each_sign_per_cm3": {"900 K": 2e+16}, "fermi_level_below_the_valence_band_top_eV": {"300 K": [-0.15, -0.09, -0.03, 0.05], "600 K": [-0.36, -0.24, -0.12, 0.01], "900 K": [-0.59, -0.41, -0.23, -0.04]}, "conductivity_mass_in_electron_masses": {"300 K": [2.2, 2.2, 2.2, 2.3], "600 K": [2.7, 2.7, 2.8, 3.0], "900 K": [3.5, 3.5, 3.5, 3.7]}, "seebeck_mass_in_electron_masses": {"300 K": [5.9, 5.9, 5.9, 5.6], "600 K": [5.0, 5.0, 4.9, 4.7], "900 K": [4.5, 4.5, 4.4, 4.3]}, "highest_power_factor_over_relaxation_time_1e10_W_per_m_K2_s": {"300 K": 24, "600 K": 37, "900 K": 42}, "doping_at_that_power_factor_per_cm3": {"300 K": 7e+20, "600 K": 1e+21, "900 K": 1e+21}, "seebeck_coefficient_at_that_power_factor_microvolt_per_K": {"300 K": 165, "600 K": 197, "900 K": 235}, "gap_of_these_bands_eV": 1.48}, "ground_state": {"method": "r²SCAN+rVV10", "program": "dft", "energy_above_hull_meV_per_atom": 0, "magnetic_order": "none"}, "notes_on_the_results": {"notes": ["The bands have a gap of 1.48 eV, against a gap of 1.48 eV without spin–orbit coupling.", "Within 0.3 eV of their top, the valence bands have maxima at Γ (one valley, shared by 2 bands) and at Γ (one valley, 0.07 eV lower).", "At 900 K and light doping, the undoped crystal's own electrons and holes shrink the second set's values, which then hang on the gap.", "The undoped values hang on the gap, and the coefficient above all on the assumption that electrons and holes have the same relaxation time. At 900 K they hold only for a perfect crystal, since a real one's defects can outnumber so few carriers. At 900 K the coefficient can be tens of μV/K off, since the sums count no state over 18 kT from the Fermi level. At 300 and 600 K the gap is too wide for the sums to give them.", "The highest power factor is sought among the dopings of 10¹⁷ to 10²¹ per cm³ that give the coefficient the carriers' own sign, and leave the Fermi level within 0.5 eV of the gap. At 600 and 900 K it is still rising at one of those limits."]}, "run_times": {"this_property": ["r²SCAN single point, 2 runs (9 atoms): 3 s (4×4×4 k-mesh) and 4 s (6×6×6 k-mesh) on 4 vCPUs (AMD EPYC).", "r²SCAN single point with band energies, 2 runs (9 atoms, 4×4×4 k-mesh): 4 s (bands at 20 k-points) and 7 s (bands at 2 k-points) on 4 vCPUs (AMD EPYC).", "r²SCAN+SOC single point with band energies, 2 runs (9 atoms, 4×4×4 k-mesh): 8 s (bands at 16 k-points) and 13 s (bands at 60 k-points) on 16 vCPUs (AMD EPYC).", "r²SCAN+SOC single point with band energies (9 atoms, 4×4×4 k-mesh, bands at 7 k-points): 11 s on 4 vCPUs (AMD EPYC).", "BoltzTraP2, band interpolation and Boltzmann transport (9 atoms, 12 bands, 55 irreducible k-points): 6 s on 4 vCPUs (AMD EPYC).", "BoltzTraP2, band interpolation and search for valleys (9 atoms, 12 bands, 55 irreducible k-points): 2 s on 4 vCPUs (AMD EPYC).", "Together these used 8.1 vCPU-minutes."]}}